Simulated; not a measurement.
{"formula": "TiCrRhAl", "space_group": "F-43m", "property": "magnetic ground state among collinear orders", "method": {"name": "r²SCAN", "program": "dft", "known_error": "On metals of V to Ni other than oxides and halides in our tests, it told rightly whether a magnet has a net moment or is an antiferromagnet in 82 of 96, made strong magnets' net moments 14% too large on average, and gave moments to 13 of 22 that have no magnetic order. Its competing phases and elements may have used any of our builds. Put on one zero, their energies agreed within 0.13 meV per atom in nine of ten, but about one magnetic run in fifty ended in another state."}, "notes": ["The moments are spins alone, and a site's is that within a sphere whose radius is about 0.4 of its atom's shortest bond.", "Moments that are too large can reverse the polarisation's sign, as they do in iron.", "r²SCAN puts the magnetic metals Cr, Fe and Co too low in energy beside many of their compounds, so one that has been made can seem unstable, most of all where that element is among its competing phases.", "In our tests r²SCAN made most magnetic metals' net moments too large, a few by over half. A weak moment can be several times too large, and even a large one may not be real."], "caution": "Some of these results are doubtful; see the notes after them.", "values": {"magnetic_order": "ferromagnetic", "kind_of_order_is_decided_in_this_method": false, "net_moment_μB_per_formula_unit": 2.01, "magnetisation_T": 0.42, "site_moments_μB": {"Ti": [-0.3, -0.39], "Cr": [2.98, 1.49], "Rh": [0.09, 0.03], "Al": -0.03}, "spin_polarisation_at_fermi_level_percent": -95, "list_of_orders": [{"order": "parallel spins (2.8 μB on Cr)", "energy_meV_per_magnetic_atom": 0}, {"order": "spins opposed in 1/4 of the Cr–Cr pairs at 4.32 Å and half at 6.11 Å (2.8 to 3.0 μB on Cr)", "energy_meV_per_magnetic_atom": 1.9}, {"order": "spins opposed in half of the Cr–Cr pairs at 4.32 Å and all at 6.11 Å (2.8 μB on Cr)", "energy_meV_per_magnetic_atom": 65}, {"order": "spins opposed in 2/3 of the Cr–Cr pairs at 4.32 Å and none at 6.11 Å", "energy_meV_per_magnetic_atom": 141}]}, "structure": {"cell": {"a": 6.079}, "sites": [["Ti", "4a", 0, 0, 0], ["Cr", "4c", 0.25, 0.25, 0.25], ["Rh", "4d", 0.75, 0.75, 0.75], ["Al", "4b", 0.5, 0.5, 0.5]], "relaxed_in": "r²SCAN", "starting_structure": "a calculated one from the Open Quantum Materials Database"}, "ground_state": {"method": "r²SCAN", "program": "dft", "energy_above_hull_meV_per_atom": 80}, "notes_on_the_results": {"notes": ["By their coarse meshes of k-points, the list's energies can be several meV off.", "The polarisation is averaged over about 0.1 eV, and is negative since it favours the minority spin.", "The magnetic order is undecided, since the lowest states are too close to rank with confidence. One of them has opposed spins and no net moment, and the values are for another. The opposed moments on Ti are too small to count in the order's name, and over 0.5 μB they would make it ferrimagnetic.", "This is the lowest state found from seven collinear starts. The list's distances and energies, per Cr, are from rougher runs with fewer k-points, on the structure to which parallel spins first relaxed. With the two compared states relaxed and with the full k-points, the best other state lies 1.0 meV per Cr higher. The best other state turns over less often than the simplest orders do, as with two layers up and two down, or unevenly, as with one spin in four. Against parallel spins, the lowest of the simplest lies at +73 meV per Cr with the full k-points. The list leaves out further states, from +143 up.", "Parallel spins gain 11.3 meV per Cr by a distortion that changes the crystal's symmetry, to which an opposed order led, and the comparison allows for that.", "A distortion to a lower symmetry shifts atoms by up to 0.06 Å, which is averaged out in the structure that is given.", "The majority spin has a gap of 0.21 eV, with the Fermi level within 0.05 eV of its upper edge."]}}